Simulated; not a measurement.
{"material": "amorphous Si₆₃Ca₃₇ oxide", "nominal_atomic_percent": {"Ca": 14.07, "O": 61.98, "Si": 23.95}, "how_its_cells_were_made": "The learned potential PET-MAD-S 1.6 cooled 6 melts of about 100 atoms (starting temperature 3200 to 4200 K) at 71 to 92 K/ps, with its pressure corrected to DFT's, to 45% of their starting temperature, and then to 300 K in a few ps. VASP, in r²SCAN+rVV10 without spin, then relaxed each glass's atoms and volume at 0 K. Springs kept the hot anions from pairing. So fast a quench leaves more disorder than a real glass has, and the composition may really crystallise or unmix.", "cells": 6, "density": {"method": "The volume that VASP's r²SCAN+rVV10 gave after the learned potential's quench.", "known_error": "It was 4% from the measured density (root mean square) in 45 oxide glasses and dense films.", "g_per_cm3": 2.7}, "thermal_conductivity": {"method": "Calculated by the harmonic theory of Allen and Feldman, in r²SCAN+rVV10 without spin, by our plane-wave PAW DFT code. That relaxed each cell's atoms again at its volume, to 0.003 eV/Å, and found its force constants by perturbation theory, at 500 eV and Γ. They were interpolated to 4×4×4 wavevectors, with the long-ranged forces of the Born charges. A mode's diffusivity sums its couplings to the others by the heat flux, and we gave that sum's delta function a Gaussian's standard deviation of 1.3 meV, which is four spacings of the lower half of the modes. The modes have Bose–Einstein statistics, and the structure is frozen at every temperature. Anharmonicity, the long free paths of sound waves, any electrons' heat and a film's interfaces are left out.", "known_error": "It usually reads low, and it failed its check on films. For about 55 bulk oxide glasses at room temperature, it gave a median 0.8 of the measured value, and 0.65 to 1.1 for eight in ten. About a quarter of those were measured as diffusivities, which we multiplied by our own heat capacities. For 19 oxide and nitride films the median was 0.8 too, but that range was 0.5 to 1.6, and it predicted the changes between one laboratory's films no better than assuming none. In–Zn and In–Ga–Zn oxides read 0.45 to 0.75, and no oxide of Hf or Zr could be checked. Other temperatures are nearly unchecked, and the cold values can be much lower still, as Si₃N₄'s was at 100 K.", "numerical_tests": "In tests on three to fourteen oxide cells each, other k-points, a higher cutoff or HSE06 moved the value at 300 K by under 2%. Twice the atoms moved Al₂O₃'s by 2%, and SiO₂'s by −1 ± 8%. VASP's force constants, with our own sum, agreed within 3% in two cells.", "cautions": ["Some of these results are doubtful; see the notes after them."], "at_300_k_w_per_m_k": 0.824, "its_standard_error_over_the_cells": 0.01, "by_cell_at_300_k_w_per_m_k": {"1": 0.77, "2": 0.817, "3": 0.848, "4": 0.808, "5": 0.861, "6": 0.84}, "thermal_diffusivity_at_300_k_mm2_per_s": 0.417, "by_temperature_w_per_m_k": {"100 K": 0.444, "150 K": 0.6, "200 K": 0.702, "250 K": 0.772, "300 K": 0.824, "400 K": 0.894, "500 K": 0.937, "600 K": 0.965}, "notes_on_the_results": {"cautions": ["In cell 5, some interpolated modes away from Γ are imaginary, and are left out."]}}, "minimum_thermal_conductivity": {"method": "Cahill and Pohl's formula, for comparison, with the speeds of sound from Voigt's averages of VASP's r²SCAN+rVV10 elastic constants. For those a learned potential proposed how the ions follow a strain.", "known_error": "For about 75 oxides and nitrides, the value at 300 K was a median 1.0 times the measured one, and 0.7 to 1.6 for eight in ten. Such cells' Young's moduli average about a fifth under the measured ones, so the speeds are probably a tenth low.", "longitudinal_and_transverse_speeds_km_per_s": [5.6, 3.16], "at_300_k_w_per_m_k": 1.0, "at_high_temperature_w_per_m_k": 1.2}, "thermodynamics": {"method": "Our harmonic sums over the same r²SCAN+rVV10 modes of our DFT code, at constant volume.", "known_error": "They weren't checked against measurements. They leave out anharmonicity, expansion, the glass transition and the configurational entropy.", "heat_capacity_j_per_g_k": {"100 K": 0.288, "150 K": 0.44, "200 K": 0.56, "250 K": 0.655, "300 K": 0.732, "400 K": 0.846, "500 K": 0.92, "600 K": 0.97}, "vibrational_entropy_at_300_k_j_per_k_and_mole_of_atoms": 16.4, "zero_point_energy_mev_per_atom": 90.6}, "vibrations": {"method": "Our sums over the same harmonic r²SCAN+rVV10 modes and Allen–Feldman diffusivities of our DFT code, with the cells pooled. A participation ratio is 1 where all atoms share a mode's energy equally.", "known_error": "They weren't checked against measurements. In four cells of various glasses, VASP's wavenumbers agreed within about 5 cm⁻¹ (root mean square). So small a cell describes the lowest band poorly, and overstates a localised mode's participation ratio.", "columns": ["per cent of the modes", "their mean diffusivity in mm²/s", "per cent of the conductivity at 300 K", "their mean participation ratio at Γ", "per cent of the infrared intensity at Γ, by the Born charges of every cell"], "by_wavenumber_per_cm": {"0 to 100": [6.6, 0.827, 19.9, 0.42, 0.5], "100 to 200": [15.4, 0.577, 31.1, 0.4, 2.8], "200 to 300": [15.2, 0.432, 21.4, 0.4, 6.6], "300 to 400": [13.1, 0.301, 11.5, 0.43, 6.7], "400 to 500": [12.3, 0.281, 8.7, 0.43, 11.1], "500 to 600": [6.2, 0.205, 2.8, 0.36, 4.1], "600 to 700": [4.2, 0.142, 1.0, 0.26, 2.2], "700 to 800": [4.9, 0.163, 1.1, 0.23, 5.3], "800 to 900": [2.9, 0.055, 0.2, 0.11, 6.1], "900 to 1000": [7.0, 0.126, 0.7, 0.15, 23.6], "1000 to 1100": [8.8, 0.214, 1.2, 0.21, 23.3], "1100 to 1200": [3.4, 0.243, 0.4, 0.11, 7.5], "1200 to 1300": [0.1, 0.105, 0.0, 0.03, 0.2]}}, "dielectric_response": {"method": "Perturbation theory in r²SCAN+rVV10 by our DFT code, on a shifted 2×2×2 mesh, with the ions' part from the harmonic modes at Γ. One soft mode can dominate that part in a cell, so these are medians over every cell.", "known_error": "These weren't themselves checked against measurements. In 356 oxide cells both constants were a median 2% above those of a method in VASP, whose static constant erred by about 25% against measured oxides. That one was 1.6 to 1.8 times too high for five of nine films with much La or Zr, and only 0.4 to 0.6 of the four highest measured constants, those of Nb₂O₅, SrTa₂O₆, LaLuO₃ and a bismuth borate.", "electronic_dielectric_constant": 2.55, "static_dielectric_constant": 7.24, "mean_born_charges_e": {"Ca": 2.34, "O": -1.73, "Si": 3.1}}, "run_times": ["r²SCAN+rVV10 relaxation, perturbation theory with a field and Allen–Feldman sums in our DFT code, 6 runs (100 atoms): 382 to 447 s each on 16 vCPUs (AMD EPYC)."]}